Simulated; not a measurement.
{"subject": "A step of wet etching: the Si–O bond of Si(OSiH₃)(OH)₂–OH, attacked in water by H₂PO₄⁻, with 3 further water molecules", "context": "The cluster is a free molecule that stands for one site of SiO₂, with no lattice to hold it. The etchant is met in hot phosphoric acid. Clusters and etchants are crossed systematically, so this needn't be a workable etch, and one step's rate isn't a film's etch rate.", "cluster_smiles": "O[Si:1](O)(O[SiH3])[OH:2]", "etchant_smiles": "[O-:3]P(O)(O)=O", "numbered_atoms": "1 is the centre, 2 leaves it, and 3 or an atom like it attacks. Protons on N, O, S and halogens are free to move, so the names are of the starting forms.", "total_charge": -1, "method": {"search": "A learned potential (OrbMol-v2), with a correction for the solvent that we fitted to DFT, searched at random for the complexes, intermediates and saddles, with protons passing directly or by way of the other molecules. It kept only paths on which the named etchant breaks the named bond, though a water may bind the centre too, and which leave the cluster's other bonds whole. So an attack by another of the molecules, on another bond or on a capping group may be faster. Most of that search ran on a quicker network that we taught to copy the potential, which then refined the lowest. All structures are closed shells, so no path by way of radicals, or of the solid's own electrons and holes, was searched.", "structures_and_vibrations": "B3LYP-D4 in PySCF, in a C-PCM continuum of water with SMD's radii (but at least 2 Å for metals), then converged the lowest candidates, followed each saddle downhill to both its ends by relaxations in short steps, and gave the vibrations, by differences of its forces. Its basis is def2-SVP on H to F, and def2-TZVP on heavier atoms without the main groups' f functions, with diffuse functions on N, chalcogens and halogens. Every structure, vibration and energy here is from DFT or beyond. ", "energies": "Final energies are single points by PySCF, in the def2-TZVPD basis with density fitting, in SMD's continuum of water at 25 °C, with SMD18's radii for Br and I and at least 2 Å for each metal. Elements past Kr have def2's scalar-relativistic core potentials, and there is no other relativity, no spin–orbit coupling and no counterpoise correction. The second continuum is C-PCM, with 1.2 times the van der Waals radii (1.32 Å for H, and at least 2.4 Å for metals) and no surface tensions. The values in a vacuum are on the same structures. There most ions with two or more negative charges don't bind their last electrons, which only the basis holds in. CCSD(T) is a composite estimate of its basis limit in a vacuum, with ωB97M-V's solvation energy added: Hartree–Fock in quadruple zeta, MP2's correlation extrapolated from triple and quadruple zeta (both by PySCF), and Psi4's DLPNO-CCSD(T) less its local MP2 in triple zeta, with its normal cut-offs, but for a tight one on pairs and looser ones on triples. The bases are jun-cc-pV(n+d)Z for H, B to F and Al to Cl, cc-pwCVnZ for the d block, and aug-cc-pwCVnZ less its highest diffuse shell for the heavier p block, with core potentials from Cu on. The d block's outer cores and the heavier p block's d shells are correlated, and other cores are frozen. On 14 small reactions of ours, the local approximation was 0.014 eV (0.6% of their mean size) from canonical CCSD(T) on average, and at most 0.04 eV (3%), and bound every complex a little too weakly.", "charges_and_bond_orders": "Charges, Wiberg's bond orders (both in intrinsic atomic orbitals) and frontier levels are ωB97M-V's in SMD. Atoms are numbered by their lines in that point's own structure, and angles are in degrees.", "free_energies": "A free energy adds to each method's energy the zero-point and thermal terms of a rigid rotor and harmonic oscillator, with Grimme's free-rotor entropy for soft modes, at 1 mol/L. Each state is the lowest arrangement that was found for it, with no symmetry number or entropy of conformers, so values are for one bond. Changes of conformer and of hydrogen bonds, the moves of protons away from an intermediate's centre or within the reactants' and products' complexes, and a metal's uptake of water are all taken to be fast.", "barriers_and_rates": "The barrier is the largest rise in free energy along the path, from the separate reactants, their complex, or any intermediate that is reached before that rise's top. B3LYP-D4, with estimated thermal terms, judges which minima off the path are so reached. But where such a minimum seemed deep enough to raise the barrier, and its way in lay within about 30 kJ/mol of that top, ωB97M-V at 25 °C settles it for all methods. Every method's barrier is along the path that is lowest by ωB97M-V, which needn't be its own lowest. Rates are Eyring's, with no tunnelling or recrossing. The continuum is that of pure water at 25 °C at every temperature, which is a rough stand-in for a hot or concentrated bath, and its own entropy is counted in the energy. Bringing molecules together costs a gas's entropy here, so a barrier from the separate reactants probably grows too fast with temperature, by roughly 15 kJ/mol in 100 K, and these rates give no reliable activation energy."}, "known_errors": "These calculations missed their check against measurements, in every method. On 31 measured rates of molecules in water, ωB97M-V's barriers are 13 kJ/mol (17%) off on average, which is over a hundredfold in rate. It orders 49 of 53 clearly different pairs of molecules' rates rightly, but its differences are about as far off as the measured ones are large. Against 19 etch rates of Si, Ge and their compounds, each taken as one site's barrier, it's 27 kJ/mol (30%) off, and orders only 16 of 21 clear pairs rightly, so it doesn't predict selectivities. Its 22 activation energies are 30 kJ/mol (51%) too low on average. No molecule tested an oxidation, fluoride's attack on Si, or any bond of Si or Ge but Si–O, and nothing tested HfO₂, ZrO₂, a low-k film or any III–V compound but AlN. For Si–O bonds, ωB97M-V's barriers are 13 kJ/mol (19%) too high on average for four methylsiloxanes with H₃O⁺ and OH⁻, but 30 (30%) too low against six etch rates of silica. In our own tests, three new searches in place of the one, with an earlier and less thorough way of following them up, moved 102 barriers by 4 kJ/mol (6%) on average, 13 of them by over 10, and by at most 26. Converging and vibrating the structures again in a triple-zeta basis on every atom moved 21 smaller cases' barriers by 1.2 kJ/mol (1.4%) on average, and by at most 4. The forces leave out the grid's response. Adding it, on a finer grid, moved 34 structures' free energies by 0.3 kJ/mol on average (0.4% of a typical barrier), and by at most 3.", "separate_reactants": {"about": "The zero of every level is the cluster alone at 1 mol/L, and the etchant together with its waters at 1 mol/L, each in the continuum.", "cluster": {"centre": "Si2", "centre's_charge": 1.97, "centre's_neighbours": [{"atoms": "Si2–O4", "group": "OH, which leaves", "length_ang": 1.633, "bond_order": 0.75, "charge": -0.91, "hydrogen_bonds_accepted": 0}, {"atoms": "Si2–O1", "group": "OH", "length_ang": 1.633, "bond_order": 0.75, "charge": -0.91, "hydrogen_bonds_accepted": 0, "angle_from_the_leaving_atom": 102}, {"atoms": "Si2–O3", "group": "OH", "length_ang": 1.638, "bond_order": 0.75, "charge": -0.92, "hydrogen_bonds_accepted": 0, "angle_from_the_leaving_atom": 113}, {"atoms": "Si2–O5", "group": "O(Si)", "length_ang": 1.618, "bond_order": 0.72, "charge": -1.03, "hydrogen_bonds_accepted": 0, "angle_from_the_leaving_atom": 112}], "highest_filled_eV": -11.136, "lowest_empty_eV": 0.59}, "etchant_with_its_waters": {"molecules": "H₂PO₄⁻ + 3 H₂O", "highest_filled_eV": -10.132}}, "mechanism": "associative: the centre takes a new group, and the bond breaks afterwards", "lowest_path_found": [{"point": "the reactants' complex", "molecules": "Si₂H₆O₄ + H₂PO₄⁻ + 3 H₂O", "free_energy_at_25_C_kJ_per_mol": {"ωB97M-V": 7.3, "PBE0-D3(BJ)": 0.1, "r²SCAN-D4": -0.9, "LC-ωPBE-D3(BJ)": 7.5, "ωB97M-V in C-PCM": 1.6}, "energy_without_thermal_terms_by_ωB97M-V_kJ_per_mol": -60.2, "centre": "Si2", "centre's_charge": 1.94, "centre's_neighbours": [{"atoms": "Si2–O6", "group": "OH, which leaves", "length_ang": 1.649, "bond_order": 0.71, "charge": -0.91, "hydrogen_bonds_accepted": 1}, {"atoms": "Si2–O1", "group": "OH", "length_ang": 1.63, "bond_order": 0.77, "charge": -0.95, "hydrogen_bonds_accepted": 0, "angle_from_the_leaving_atom": 109}, {"atoms": "Si2–O3", "group": "OH", "length_ang": 1.63, "bond_order": 0.77, "charge": -0.94, "hydrogen_bonds_accepted": 0, "angle_from_the_leaving_atom": 111}, {"atoms": "Si2–O4", "group": "O(Si)", "length_ang": 1.622, "bond_order": 0.72, "charge": -1.02, "hydrogen_bonds_accepted": 0, "angle_from_the_leaving_atom": 109}], "imaginary_modes_counted_as_real_per_cm": ["32i"]}, {"point": "saddle 1", "what": "Between the two ends of its descents, Si2–O11 forms.", "unstable_mode_per_cm": "121i", "that_mode_mostly_changes": ["Si2–O11"], "free_energy_at_25_C_kJ_per_mol": {"ωB97M-V": 38.5, "PBE0-D3(BJ)": 41.7, "r²SCAN-D4": 38.2, "LC-ωPBE-D3(BJ)": 40.7, "ωB97M-V in C-PCM": 33.7}, "energy_without_thermal_terms_by_ωB97M-V_kJ_per_mol": -29.0, "centre": "Si2", "centre's_charge": 1.89, "centre's_neighbours": [{"atoms": "Si2–O6", "group": "OH, which leaves", "length_ang": 1.69, "bond_order": 0.66, "charge": -0.94, "hydrogen_bonds_accepted": 0}, {"atoms": "Si2–O1", "group": "OH", "length_ang": 1.643, "bond_order": 0.77, "charge": -0.93, "hydrogen_bonds_accepted": 0, "angle_from_the_leaving_atom": 99}, {"atoms": "Si2–O3", "group": "OH", "length_ang": 1.675, "bond_order": 0.68, "charge": -0.87, "hydrogen_bonds_accepted": 1, "angle_from_the_leaving_atom": 100}, {"atoms": "Si2–O4", "group": "O(Si)", "length_ang": 1.642, "bond_order": 0.69, "charge": -1.02, "hydrogen_bonds_accepted": 0, "angle_from_the_leaving_atom": 96}, {"atoms": "Si2–O11", "group": "O(P)", "length_ang": 2.235, "bond_order": 0.23, "charge": -1.02, "hydrogen_bonds_accepted": 0, "angle_from_the_leaving_atom": 176}]}, {"point": "intermediate 1", "what": "an adduct", "molecules": "Si₂H₈PO₈⁻ + 3 H₂O", "free_energy_at_25_C_kJ_per_mol": {"ωB97M-V": 32.9, "PBE0-D3(BJ)": 31.6, "r²SCAN-D4": 27.0, "LC-ωPBE-D3(BJ)": 31.6, "ωB97M-V in C-PCM": 22.2}, "energy_without_thermal_terms_by_ωB97M-V_kJ_per_mol": -36.1, "centre": "Si2", "centre's_charge": 1.86, "centre's_neighbours": [{"atoms": "Si2–O6", "group": "OH, which leaves", "length_ang": 1.691, "bond_order": 0.66, "charge": -0.87, "hydrogen_bonds_accepted": 1}, {"atoms": "Si2–O1", "group": "OH", "length_ang": 1.693, "bond_order": 0.65, "charge": -0.89, "hydrogen_bonds_accepted": 1, "angle_from_the_leaving_atom": 119}, {"atoms": "Si2–O3", "group": "OH", "length_ang": 1.669, "bond_order": 0.72, "charge": -0.93, "hydrogen_bonds_accepted": 0, "angle_from_the_leaving_atom": 121}, {"atoms": "Si2–O4", "group": "O(Si)", "length_ang": 1.747, "bond_order": 0.56, "charge": -1.05, "hydrogen_bonds_accepted": 0, "angle_from_the_leaving_atom": 91}, {"atoms": "Si2–O7", "group": "O(P)", "length_ang": 1.837, "bond_order": 0.46, "charge": -0.99, "hydrogen_bonds_accepted": 0, "angle_from_the_leaving_atom": 86}]}, {"point": "saddle 2", "what": "Between the two ends of its descents, H22 moves from O10 to O6.", "unstable_mode_per_cm": "722i", "that_mode_mostly_changes": ["O6–H22", "O10–H22"], "free_energy_at_25_C_kJ_per_mol": {"ωB97M-V": 47.0, "PBE0-D3(BJ)": 42.1, "r²SCAN-D4": 37.6, "LC-ωPBE-D3(BJ)": 41.0, "ωB97M-V in C-PCM": 39.7}, "energy_without_thermal_terms_by_ωB97M-V_kJ_per_mol": -13.3, "centre": "Si2", "centre's_charge": 1.87, "centre's_neighbours": [{"atoms": "Si2–O6", "group": "OH, which leaves", "length_ang": 1.843, "bond_order": 0.47, "charge": -0.8, "hydrogen_bonds_accepted": 1}, {"atoms": "Si2–O1", "group": "OH", "length_ang": 1.681, "bond_order": 0.69, "charge": -0.87, "hydrogen_bonds_accepted": 1, "angle_from_the_leaving_atom": 86}, {"atoms": "Si2–O3", "group": "OH", "length_ang": 1.68, "bond_order": 0.69, "charge": -0.89, "hydrogen_bonds_accepted": 1, "angle_from_the_leaving_atom": 87}, {"atoms": "Si2–O4", "group": "O(Si)", "length_ang": 1.728, "bond_order": 0.59, "charge": -1.04, "hydrogen_bonds_accepted": 0, "angle_from_the_leaving_atom": 179}, {"atoms": "Si2–O9", "group": "O(P)", "length_ang": 1.7, "bond_order": 0.6, "charge": -0.98, "hydrogen_bonds_accepted": 0, "angle_from_the_leaving_atom": 90}], "other_changing_bonds": [{"atoms": "O6–H22", "length_ang": 1.232, "bond_order": 0.39}, {"atoms": "O10–H22", "length_ang": 1.181, "bond_order": 0.44}]}, {"point": "intermediate 2", "what": "an adduct", "molecules": "Si₂H₈PO₈⁻ + 3 H₂O", "free_energy_at_25_C_kJ_per_mol": {"ωB97M-V": 42.8, "PBE0-D3(BJ)": 42.3, "r²SCAN-D4": 38.1, "LC-ωPBE-D3(BJ)": 42.8, "ωB97M-V in C-PCM": 41.0}, "energy_without_thermal_terms_by_ωB97M-V_kJ_per_mol": -32.0, "centre": "Si2", "centre's_charge": 1.88, "centre's_neighbours": [{"atoms": "Si2–O6", "group": "OH₂, which leaves", "length_ang": 2.01, "bond_order": 0.35, "charge": -0.73, "hydrogen_bonds_accepted": 0}, {"atoms": "Si2–O1", "group": "OH", "length_ang": 1.657, "bond_order": 0.74, "charge": -0.91, "hydrogen_bonds_accepted": 0, "angle_from_the_leaving_atom": 85}, {"atoms": "Si2–O3", "group": "OH", "length_ang": 1.675, "bond_order": 0.69, "charge": -0.89, "hydrogen_bonds_accepted": 1, "angle_from_the_leaving_atom": 84}, {"atoms": "Si2–O4", "group": "O(Si)", "length_ang": 1.699, "bond_order": 0.61, "charge": -1.04, "hydrogen_bonds_accepted": 0, "angle_from_the_leaving_atom": 179}, {"atoms": "Si2–O11", "group": "O(P)", "length_ang": 1.675, "bond_order": 0.64, "charge": -0.99, "hydrogen_bonds_accepted": 0, "angle_from_the_leaving_atom": 86}]}, {"point": "saddle 3", "what": "Between the two ends of its descents, Si2–O6 breaks.", "unstable_mode_per_cm": "114i", "that_mode_mostly_changes": ["Si2–O6"], "free_energy_at_25_C_kJ_per_mol": {"ωB97M-V": 46.5, "PBE0-D3(BJ)": 49.7, "r²SCAN-D4": 44.6, "LC-ωPBE-D3(BJ)": 48.7, "ωB97M-V in C-PCM": 42.8}, "energy_without_thermal_terms_by_ωB97M-V_kJ_per_mol": -23.7, "centre": "Si2", "centre's_charge": 1.9, "centre's_neighbours": [{"atoms": "Si2–O6", "group": "OH₂, which leaves", "length_ang": 2.254, "bond_order": 0.23, "charge": -0.76, "hydrogen_bonds_accepted": 0}, {"atoms": "Si2–O1", "group": "OH", "length_ang": 1.644, "bond_order": 0.75, "charge": -0.9, "hydrogen_bonds_accepted": 0, "angle_from_the_leaving_atom": 82}, {"atoms": "Si2–O3", "group": "OH", "length_ang": 1.648, "bond_order": 0.74, "charge": -0.91, "hydrogen_bonds_accepted": 0, "angle_from_the_leaving_atom": 79}, {"atoms": "Si2–O4", "group": "O(Si)", "length_ang": 1.691, "bond_order": 0.61, "charge": -1.01, "hydrogen_bonds_accepted": 1, "angle_from_the_leaving_atom": 177}, {"atoms": "Si2–O11", "group": "O(P)", "length_ang": 1.645, "bond_order": 0.67, "charge": -0.99, "hydrogen_bonds_accepted": 0, "angle_from_the_leaving_atom": 84}]}, {"point": "the products' complex", "molecules": "Si₂H₆PO₇⁻ + 4 H₂O", "free_energy_at_25_C_kJ_per_mol": {"ωB97M-V": -0.8, "PBE0-D3(BJ)": -6.4, "r²SCAN-D4": -6.4, "LC-ωPBE-D3(BJ)": -3.3, "ωB97M-V in C-PCM": -6.4}, "energy_without_thermal_terms_by_ωB97M-V_kJ_per_mol": -64.4, "centre": "Si2", "centre's_charge": 1.94, "centre's_neighbours": [{"atoms": "Si2–O6", "group": "OH₂, which leaves", "length_ang": 4.04, "bond_order": 0, "charge": -0.77, "hydrogen_bonds_accepted": 1}, {"atoms": "Si2–O1", "group": "OH", "length_ang": 1.625, "bond_order": 0.78, "charge": -0.94, "hydrogen_bonds_accepted": 0}, {"atoms": "Si2–O3", "group": "OH", "length_ang": 1.622, "bond_order": 0.79, "charge": -0.94, "hydrogen_bonds_accepted": 0}, {"atoms": "Si2–O4", "group": "O(Si)", "length_ang": 1.624, "bond_order": 0.72, "charge": -1.02, "hydrogen_bonds_accepted": 0}, {"atoms": "Si2–O10", "group": "O(P)", "length_ang": 1.646, "bond_order": 0.68, "charge": -1.0, "hydrogen_bonds_accepted": 0}]}], "barrier": {"at_25_C_kJ_per_mol": {"ωB97M-V": 47.0, "LC-ωPBE-D3(BJ)": 48.7}, "range_over_the_methods_kJ_per_mol": 6.9, "that_range_as_percent_of_ωB97M-V's_barrier": 15, "by_ωB97M-V_it_runs": "from the separate reactants to saddle 2", "its_parts_by_ωB97M-V_kJ_per_mol": {"energy_in_a_vacuum": -135.1, "the_continuum": 121.8, "zero_point_energy": 2.6, "thermal_enthalpy": -2.6, "minus_T_times_entropy": 60.2}, "the_same_rise_by_the_structures'_B3LYP-D4_kJ_per_mol": 52.7}, "rates": [{"celsius": 25, "barrier_by_ωB97M-V_kJ_per_mol": 47.0, "log10_of_the_rate_per_second_with_1_mol_per_L_of_etchant": {"ωB97M-V": 4.6, "PBE0-D3(BJ)": 4.1, "r²SCAN-D4": 4.8, "LC-ωPBE-D3(BJ)": 4.3, "ωB97M-V in C-PCM": 5.3}, "log10_of_the_dilute_rate_constant_from_the_separate_reactants_by_ωB97M-V_L_per_mol_s": 4.6}, {"celsius": 80, "barrier_by_ωB97M-V_kJ_per_mol": 58.5, "log10_of_the_rate_per_second_with_1_mol_per_L_of_etchant": {"ωB97M-V": 4.2, "PBE0-D3(BJ)": 3.9, "r²SCAN-D4": 4.6, "LC-ωPBE-D3(BJ)": 4.0, "ωB97M-V in C-PCM": 4.9}}, {"celsius": 160, "barrier_by_ωB97M-V_kJ_per_mol": 75.2, "log10_of_the_rate_per_second_with_1_mol_per_L_of_etchant": {"ωB97M-V": 3.9, "PBE0-D3(BJ)": 3.7, "r²SCAN-D4": 4.3, "LC-ωPBE-D3(BJ)": 3.8, "ωB97M-V in C-PCM": 4.5}}], "another_path": {"mechanism": "associative: the centre takes a new group, and the bond breaks afterwards", "points": ["the reactants' complex", "saddle 1", "intermediate 1", {"point": "saddle 4", "what": "Between the two ends of its descents, Si2–O6 breaks and H22 moves from O10 to O6.", "unstable_mode_per_cm": "678i", "that_mode_mostly_changes": ["O6–H22", "O10–H22"], "free_energy_at_25_C_kJ_per_mol": {"ωB97M-V": 47.7, "PBE0-D3(BJ)": 43.2, "r²SCAN-D4": 39.2, "LC-ωPBE-D3(BJ)": 42.5, "ωB97M-V in C-PCM": 40.6}, "energy_without_thermal_terms_by_ωB97M-V_kJ_per_mol": -11.6, "centre": "Si2", "centre's_charge": 1.87, "centre's_neighbours": [{"atoms": "Si2–O6", "group": "OH, which leaves", "length_ang": 1.863, "bond_order": 0.46, "charge": -0.81, "hydrogen_bonds_accepted": 1}, {"atoms": "Si2–O1", "group": "OH", "length_ang": 1.684, "bond_order": 0.69, "charge": -0.88, "hydrogen_bonds_accepted": 1, "angle_from_the_leaving_atom": 86}, {"atoms": "Si2–O3", "group": "OH", "length_ang": 1.677, "bond_order": 0.7, "charge": -0.89, "hydrogen_bonds_accepted": 1, "angle_from_the_leaving_atom": 88}, {"atoms": "Si2–O4", "group": "O(Si)", "length_ang": 1.716, "bond_order": 0.59, "charge": -1.04, "hydrogen_bonds_accepted": 0, "angle_from_the_leaving_atom": 178}, {"atoms": "Si2–O9", "group": "O(P)", "length_ang": 1.702, "bond_order": 0.6, "charge": -0.98, "hydrogen_bonds_accepted": 0, "angle_from_the_leaving_atom": 89}], "other_changing_bonds": [{"atoms": "O6–H22", "length_ang": 1.245, "bond_order": 0.38}, {"atoms": "O10–H22", "length_ang": 1.17, "bond_order": 0.45}]}, "the products' complex"], "barrier_at_25_C_kJ_per_mol": {"ωB97M-V": 47.7, "PBE0-D3(BJ)": 43.2, "r²SCAN-D4": 40.1, "LC-ωPBE-D3(BJ)": 42.5, "ωB97M-V in C-PCM": 40.6}}, "net_reaction": {"about": "That bond's reaction with the neutral reagent, between separate molecules in the continuum with no explicit water, each at 1 mol/L but for water, which is pure. Against eight measured equilibria, ωB97M-V's net reactions are 28 kJ/mol (109%) too favourable for the four in which HF replaces a borate's OH, and 6 (47%) off on average for the rest.", "smiles": "O=P(O)(O)O + O[Si](O)(O)O[SiH3] >> O + O=P(O)(O)O[Si](O)(O)O[SiH3]", "free_energy_at_25_C_kJ_per_mol": {"ωB97M-V": 7.8, "PBE0-D3(BJ)": 7.1, "r²SCAN-D4": 9.9, "LC-ωPBE-D3(BJ)": 3.9, "CCSD(T)": 7.2, "ωB97M-V in C-PCM": 10.6}, "energy_without_thermal_terms_by_ωB97M-V_kJ_per_mol": -14.7}, "other_saddles_or_held_points": {"about": "These are the structures' own B3LYP-D4 energies, with no thermal terms, above the reactants' complex. None is on the paths above.", "list": [{"between": ["intermediate 1", "an adduct"], "is_a_saddle": true, "energy_kJ_per_mol": 66.6, "changing_bonds_ang": ["O–H 1.19", "O–H 1.02", "O–H 1.23"]}]}, "starts_in_the_search": 9980, "series": ["Si–OH, with OH or OSiH₃ on the centre, in which what changes is the number of OSiH₃ groups on the centre", "Si(OSiH₃)(OH)₂–OH with each etchant"], "structures_ang": {"the separate cluster": ["O -1.291 1.929 0.038", "Si -0.788 0.436 0.470", "O 0.247 0.451 1.739", "O -2.203 -0.311 0.795", "O 0.019 -0.307 -0.720", "Si 1.414 -0.958 -1.309", "H -0.630 2.605 -0.171", "H -0.037 0.858 2.571", "H -2.192 -1.245 1.052", "H 2.207 0.100 -1.977", "H 2.203 -1.549 -0.201", "H 1.050 -2.008 -2.287"], "the reactants' complex": ["O 1.032 1.419 0.450", "Si 0.604 0.226 1.475", "O 1.538 -1.105 1.353", "O 0.789 0.774 2.991", "Si 0.910 2.081 3.984", "O -0.982 -0.155 1.231", "O -2.355 1.481 -0.453", "P -1.764 1.225 -1.925", "O -0.249 1.269 -1.842", "O -2.220 -0.263 -2.309", "O -2.442 2.162 -2.864", "O -1.363 -2.123 -0.558", "O 1.275 -2.398 -1.010", "O 1.389 -0.548 -2.931", "H 0.569 1.418 -0.439", "H 1.520 -1.609 0.500", "H 1.863 3.066 3.419", "H -0.420 2.717 4.144", "H 1.398 1.607 5.299", "H -1.899 0.944 0.248", "H 1.403 -1.753 -1.762", "H -1.892 -0.976 -1.693", "H -1.175 -0.964 0.687", "H -1.884 -2.928 -0.419", "H 1.770 -3.198 -1.237", "H 0.773 0.144 -2.564", "H -0.436 -2.409 -0.763", "H 2.247 -0.105 -3.013"], "saddle 1": ["O 0.350 2.970 0.923", "Si 1.145 1.590 1.329", "O 0.333 0.484 2.290", "O 2.307 0.984 0.341", "Si 2.382 0.179 -1.096", "O 2.207 2.239 2.473", "O -1.727 2.494 -0.810", "P -1.439 1.022 -0.868", "O -1.449 0.582 -2.394", "O -2.638 0.191 -0.211", "O -0.148 0.598 -0.201", "O -0.429 -3.009 -0.257", "O -1.054 -1.993 -2.709", "O -1.530 -1.335 1.642", "H -0.409 2.913 0.295", "H 0.662 0.461 3.202", "H 1.836 -1.194 -1.020", "H 1.776 0.929 -2.218", "H 3.838 0.058 -1.379", "H 1.805 2.848 3.107", "H -1.287 -0.406 -2.535", "H -0.835 -0.687 1.937", "H -0.816 -2.448 0.456", "H 0.529 -2.887 -0.170", "H -0.279 -2.160 -3.268", "H -0.817 -2.367 -1.819", "H -2.325 -0.418 0.520", "H -1.988 -1.638 2.441"], "intermediate 1": ["O 0.393 0.768 1.663", "Si -0.853 0.390 0.582", "O -0.855 1.080 -0.938", "O -1.880 1.650 1.222", "Si -2.521 3.018 0.616", "O -1.977 -0.800 1.009", "O 0.227 -0.993 0.041", "P 0.701 -1.631 -1.275", "O -0.179 -2.907 -1.560", "O 2.130 -2.253 -1.022", "O 0.684 -0.679 -2.431", "O 2.693 1.592 0.428", "O 4.007 -0.506 -0.648", "O -1.952 -3.359 0.260", "H 0.139 1.507 2.236", "H -0.328 0.612 -1.621", "H -3.468 2.761 -0.503", "H -1.485 3.970 0.131", "H -3.280 3.693 1.703", "H -2.782 -0.421 1.392", "H -0.857 -3.142 -0.833", "H 2.873 -1.568 -0.900", "H 1.868 1.277 0.876", "H 2.380 2.186 -0.272", "H 4.389 -0.209 -1.489", "H 3.544 0.293 -0.273", "H -1.616 -3.900 0.991", "H -1.997 -2.429 0.614"], "saddle 2": ["O -0.232 1.634 1.587", "Si -0.381 -0.004 1.240", "O -1.253 -1.108 2.159", "O 1.115 -0.394 2.013", "Si 2.518 -1.036 1.475", "O -1.987 0.434 0.448", "O -0.404 -2.361 -1.897", "P -0.318 -0.885 -1.709", "O 0.215 -0.515 -0.268", "O -1.653 -0.113 -1.857", "O 0.737 -0.291 -2.712", "O -1.765 -3.406 0.377", "O -0.539 3.252 -0.616", "O 1.162 2.249 -2.471", "H 0.604 1.837 2.033", "H -1.296 -3.109 -0.433", "H 3.170 -0.184 0.445", "H 2.336 -2.397 0.907", "H 3.440 -1.140 2.635", "H -2.748 -0.022 0.836", "H -0.469 2.701 0.200", "H -1.958 0.210 -0.763", "H 0.904 0.711 -2.619", "H -1.649 -2.667 1.006", "H 0.547 2.622 -1.783", "H -1.451 3.125 -0.921", "H 2.055 2.412 -2.129", "H -0.701 -1.555 2.818"], "intermediate 2": ["O 1.919 0.572 2.393", "Si 0.639 0.022 1.496", "O 0.681 -1.467 0.731", "O -0.238 -0.501 2.854", "Si -1.734 -0.178 3.428", "O 1.707 0.621 -0.097", "O -0.167 1.917 -1.354", "P -1.236 1.746 -0.285", "O -2.008 2.952 0.123", "O -2.274 0.621 -0.734", "O -0.515 1.129 1.001", "O 0.378 0.080 -3.261", "O -1.016 -1.572 -1.522", "O 2.561 -1.033 -2.016", "H 2.639 0.947 1.868", "H -0.359 -1.632 -0.794", "H -1.884 1.246 3.823", "H -2.793 -0.504 2.437", "H -1.946 -1.022 4.631", "H 2.076 -0.087 -0.699", "H 0.297 -2.166 1.282", "H 1.136 1.195 -0.690", "H 0.171 0.354 -4.167", "H 0.131 0.835 -2.666", "H -1.845 -0.237 -1.044", "H -0.525 -1.153 -2.264", "H 2.363 -1.969 -1.862", "H 1.840 -0.714 -2.609"], "saddle 3": ["O -1.064 0.557 -2.144", "Si -0.355 -0.259 -0.906", "O 0.767 -1.430 -1.201", "O -1.683 -1.225 -0.507", "Si -3.088 -1.621 -1.275", "O 1.413 0.990 -1.536", "O 0.966 2.128 2.079", "P 0.617 0.685 1.853", "O 1.743 -0.312 1.815", "O -0.451 0.272 2.967", "O -0.231 0.584 0.502", "O -1.594 -1.999 2.176", "O 1.265 3.417 -0.279", "O 3.535 -0.054 -0.165", "H -0.487 1.143 -2.655", "H 0.436 -2.329 -1.057", "H -2.819 -2.135 -2.641", "H -3.996 -0.452 -1.365", "H -3.738 -2.682 -0.470", "H 1.348 1.902 -1.152", "H 4.179 0.624 0.087", "H 2.937 -0.152 0.625", "H -1.628 -1.805 1.211", "H -1.008 -2.767 2.258", "H 0.446 3.896 -0.473", "H 1.126 3.019 0.622", "H -0.875 -0.615 2.770", "H 2.241 0.616 -1.139"], "the products' complex": ["O 1.366 -0.093 2.615", "Si 0.314 -0.471 1.437", "O 0.107 -2.079 1.455", "O -1.106 0.292 1.636", "Si -2.004 1.666 1.728", "O -2.246 -0.541 -1.688", "O 1.602 2.345 -0.567", "P 0.909 1.132 -1.119", "O 1.443 0.534 -2.389", "O 0.936 -0.042 -0.026", "O -0.635 1.499 -1.258", "O 1.256 -2.138 -2.656", "O 2.360 2.335 2.019", "O -0.765 -2.751 -0.997", "H 1.796 0.801 2.510", "H -0.244 -2.461 0.607", "H -3.060 1.634 0.691", "H -2.641 1.710 3.067", "H -1.152 2.865 1.556", "H -2.993 -0.452 -1.077", "H 1.352 -1.151 -2.559", "H -1.239 0.719 -1.463", "H 2.104 -2.504 -2.365", "H 0.003 -2.601 -1.617", "H 3.328 2.365 2.041", "H 2.120 2.382 1.053", "H -1.126 -3.623 -1.219", "H -1.785 -1.373 -1.416"], "saddle 4": ["O -0.547 1.141 1.923", "Si -0.535 -0.351 1.144", "O -1.361 -1.717 1.656", "O 0.904 -0.846 1.935", "Si 2.365 -1.360 1.420", "O -2.103 0.225 0.319", "O -0.030 -2.061 -2.362", "P -0.201 -0.654 -1.902", "O 0.200 -0.483 -0.385", "O -1.640 -0.089 -2.009", "O 0.784 0.275 -2.704", "O -0.648 -3.838 -0.240", "O -0.644 3.298 0.201", "O 0.818 2.773 -2.018", "H 0.199 1.241 2.534", "H -0.422 -3.267 -1.006", "H 3.092 -0.312 0.656", "H 2.275 -2.575 0.570", "H 3.174 -1.696 2.621", "H -2.384 1.122 0.555", "H -0.356 4.102 0.659", "H -1.999 0.129 -0.917", "H 0.784 1.255 -2.425", "H -0.872 -3.204 0.469", "H 0.308 2.961 -1.185", "H -0.585 2.580 0.873", "H 1.730 3.041 -1.825", "H -2.305 -1.692 1.442"]}, "run_times": ["search by a learned potential (OrbMol-v2) plus a model of solvation (28 atoms): 865 s on 32 vCPUs (AMD EPYC).", "convergence of saddles, with the descents to their ends, by B3LYP-D4 in C-PCM water, in PySCF, 5 runs (28 atoms): 554 to 872 s each on 16 vCPUs (AMD EPYC, Intel Xeon).", "relaxation of the lowest candidates by B3LYP-D4 in C-PCM water, in PySCF, 5 runs (28 atoms): 74 to 656 s each on 16 vCPUs (AMD EPYC, Intel Xeon).", "vibrations by B3LYP-D4 in C-PCM water, in PySCF, 8 runs (28 atoms): 602 to 845 s each on 32 vCPUs (AMD EPYC).", "def2-TZVPD single points in PySCF, in four functionals in SMD water, and in ωB97M-V also in C-PCM and a vacuum, 9 runs (28 atoms): 722 to 934 s each on 8 vCPUs (AMD EPYC, Intel Xeon).", "search by a learned potential (OrbMol-v2) plus a model of solvation, 3 runs (12 to 17 atoms): 74 to 438 s each on 16 vCPUs (AMD EPYC).", "relaxation of the lowest candidates by B3LYP-D4 in C-PCM water, in PySCF, 4 runs (3 to 16 atoms): 17 to 199 s each on 4 vCPUs (AMD EPYC).", "vibrations by B3LYP-D4 in C-PCM water, in PySCF, 3 runs (3 to 12 atoms): 7 to 177 s each on 4 vCPUs (AMD EPYC).", "vibrations by B3LYP-D4 in C-PCM water, in PySCF, 2 runs (16 to 17 atoms): 207 to 258 s each on 16 vCPUs (AMD EPYC).", "search by a learned potential (OrbMol-v2) plus a model of solvation, 2 runs (3 to 8 atoms): 10 to 161 s each on 4 vCPUs (AMD EPYC).", "relaxation of the lowest candidates by B3LYP-D4 in C-PCM water, in PySCF (17 atoms): 330 s on 8 vCPUs (AMD EPYC).", "def2-TZVPD single points in PySCF, in four functionals in SMD water, and in ωB97M-V also in C-PCM and a vacuum, 5 runs (3 to 17 atoms): 18 to 459 s each on 4 vCPUs (AMD EPYC)."]}